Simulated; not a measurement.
{"formula": "Cs3TbBi2Te6", "space_group": "C2/m", "property": "effective masses", "method": {"name": "r²SCAN+rVV10 without spin–orbit coupling or phonons, as the bare bands' conductivity masses, averaged over each edge's carriers at 300 K", "program": "Our DFT code and BoltzTraP2 26.3.1", "known_error": "Without spin–orbit coupling, masses in compounds of Tl, Pb, Bi, Po or At can be far off, and in our tests on two lead chalcogenides were about four times the measured ones or more."}, "notes": ["A carrier's mass is the harmonic mean over directions.", "The distance to the next band is the least at one k-point, among the states within 0.1 eV of the edge.", "Spin–orbit coupling on its heavy atoms can change the masses markedly.", "Real 4f levels, which are left out, can lie within the gap, and then take the place of a band edge.", "Coordinates of k are in the reciprocal axes of the conventional cell.", "The remaining notes are on the crystal's structure and ground state.", "Tb is calculated as trivalent, with its 4f electrons held in the core, so their moment and levels are left out. Its PAW file is pslibrary's, regenerated with an added f projector that was set by agreement with VASP.", "Without spin–orbit coupling, the gap in r²SCAN+rVV10 of a compound of Pb, Bi or Po can be far wider than the real one, as it is in PbTe and Bi₂Te₃.", "With spin–orbit coupling a gap in r²SCAN+rVV10 is usually too narrow, so it needn't be nearer the real one than the gap without.", "The ground state's values with spin–orbit coupling are our DFT code's without it, plus the changes that VASP finds in r²SCAN, since our DFT code can't add it with our PAW files that hold 4f electrons in the core."], "caution": "The crystal's structure or ground state is in some doubt; see the notes after the results.", "values": {"electron_mass_mₑ": 0.46, "electron_masses_by_direction_mₑ": {"along a": 0.3, "along b": 0.34, "normal to the ab plane": 5.4}, "electron_density_of_states_mass_mₑ": 0.73, "effective_density_of_conduction_states_at_300_K_per_cm3": 1.6e+19, "conduction_bottom_at": "zone-boundary point k = (0, 0, 0.5)", "distance_to_the_next_conduction_band_eV": 0.41, "hole_mass_mₑ": 1.1, "hole_masses_by_direction_mₑ": {"at 2° from the normal to the ab plane": 5.5, "across that direction": 0.77}, "hole_density_of_states_mass_mₑ": 3.7, "effective_density_of_valence_states_at_300_K_per_cm3": 1.8e+20, "valence_top_at": "zone-boundary point k = (0, 1, 0.5)", "distance_to_the_next_valence_band_eV": 0.01}, "structure": {"cell": {"a": 7.916, "b": 13.709, "c": 9.236, "beta": 106.59}, "sites": [["Cs", "2a", 0, 0, 0], ["Cs", "4g", 0, 0.3319, 0], ["Tb", "2d", 0, 0.5, 0.5], ["Bi", "4h", 0, 0.1665, 0.5], ["Te", "4i", 0.235, 0, 0.6936], ["Te", "8j", 0.2291, 0.3352, 0.6931]], "relaxed_in": "r²SCAN+rVV10", "starting_structure": "a calculated one from the Alexandria database"}, "ground_state": {"method": "r²SCAN+rVV10", "program": "our DFT code", "energy_above_hull_meV_per_atom": 4, "magnetic_order_without_4f_moments": "none"}, "notes_on_the_results": {"notes": ["The remaining notes are on the crystal's structure and ground state.", "The ground state's band edges weren't searched for again with spin–orbit coupling, so its gap with that may be too wide."]}, "run_times": {"this_property": ["Our DFT code, r²SCAN+rVV10 single point with band energies, 6 runs (12 atoms, 3×3×3 k-mesh): from 17 s (bands at 320 k-points) to 37 s (bands at 259 k-points) on 16 vCPUs, summing to 2.6 min.", "BoltzTraP2, band interpolation and Boltzmann transport (12 atoms, 8 bands, 782 irreducible k-points): 23 s on 4 vCPUs (AMD EPYC).", "Together these used 44 vCPU-minutes."]}}